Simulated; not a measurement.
{"material": "rutile TiO₂ with 1 Mg for Ti and 2 Sb for Ti in 8 formula units, in the lowest arrangement found, stress-free", "wanted": "its permittivity, soft modes and gap, as a capacitor's dielectric", "series": ["rutile TiO₂ with 1 Mg for Ti in 8 formula units, made neutral, in the lowest arrangement found, stress-free: what makes it neutral changes", "rutile TiO₂ with 1 Mg for Ti and 2 M for Ti in 8 formula units, in the lowest arrangement found, stress-free: M changes", "rutile TiO₂ with n times 1 Mg for Ti and 2 Sb for Ti, in the lowest arrangement found, stress-free: the share changes", "rutile TiO₂ with 1 M for Ti and 2 Sb for Ti in 8 formula units, in the lowest arrangement found, stress-free: M changes"], "method": "Plane-wave PAW DFT in VASP 6.6.1 (a patched build, r10), at 0 K and without spin, in a neutral periodic cell, Ti₅MgSb₂O₁₆. It has a cutoff of 600 eV, mostly the GW potentials, a correction for Pulay stress, and 16 k-points, moved a quarter of a step off Γ. The learned potential PET-MAD relaxed all 12 distinct arrangements of the added and missing atoms. It then searched for distortions from 202 shaken starts, and PBEsol relaxed its lowest 6 minima and went on from the lowest. The arrangements had two searches, of which the second and longer favoured symmetric ones, and replaced the first only if PBEsol put it 3 meV per formula unit lower. As the cell repeats, its added Sb and Mg atoms form an endless network of sites under 4.7 Å apart. Each functional relaxed the atoms and the lattice itself, and went on downhill wherever a vibration at Γ was unstable, alone or with a strain, whose stiffness was taken from the learned potential. So only distortions with this cell's period were tried. Force constants are by central differences: along all 69 directions in PBEsol, and along the soft and polar ones (8 in r²SCAN+rVV10 and 8 in the LDA) in the others, with PBEsol's between the rest. Optical permittivities and Born charges are by perturbation theory, which VASP doesn't have for meta-GGAs. So each permittivity that is labelled r²SCAN+rVV10 has that functional's structure and forces, but PBEsol's optical part and Born charges on that structure. For fields of 1 MV/cm, the atoms are relaxed at fixed strain under the field's forces on their zero-field Born charges, with the symmetry that the field leaves. Gaps are on a finer mesh through Γ. A hybrid's is for the r²SCAN+rVV10 structure, as PBEsol's gap there plus the hybrid's change from it on a coarse mesh. The dielectric-dependent hybrid is PBE0 with its share of exact exchange set to 1 over PBEsol's mean optical permittivity there.", "definitions": "Permittivities are relative and at fixed strain, for one domain with classical ions at 0 K, and have no part from moving walls, hopping defects or carriers. a, b and c are the conventional axes of the ideal rutile structure, as this cell deforms them. Where it shears them, values along a, b and c are along the three perpendicular directions that lie nearest to them. A mean is a third of the trace. A numerical range is for every force constant being 0.1 eV/Å² stiffer or softer, and a permittivity is given as over a value where a direction that carries a dipole is too flat to resolve. The permittivity between two fields is the change in electric displacement over the change in field, each applied to the relaxed cell. An axis's soft mode is the lowest transverse vibration that gives at least a tenth of the ions' permittivity along it, or else the one that gives most. Where several give about a tenth, a slight change in the forces can change which that is. A negative frequency is an imaginary one. A polar distortion is one that allows a polarisation which the ions on their ideal sites wouldn't, and may be only a dopant's off-centring. Shifts are from the nearest ideal sites, less the anions' mean shift. Their polarisation has no part from the electrons, and includes that of the atoms that move around a dopant or vacancy, which isn't ferroelectricity. Space groups hold within 0.012 Å, and coordinations are Hoppe's effective ones. A cell's framework is the bonds of the cations on Ti's sites, up to 1.3 times each one's mean length. The cell counts as its phase while it keeps most of the ideal framework's bonds, gains few others, and keeps roughly its shape, so it may be tilted, distorted, or rebuilt around a dopant.", "known_errors": ["Against measurements, where the first method is judged by marks that were set beforehand. In these checks alone, a cell with any polar distortion counts as having a 1/ε of 0, since none of the measured crystals is ferroelectric.", "1/ε of rutile, anatase, SnO₂ and GeO₂ at room temperature, in r²SCAN+rVV10, PBEsol and the LDA: 7 values are off by a mean 27%, 31% and 21%, or with signs −23%, −31% and −19% (mark 20%). That misses.", "1/ε of rutile, titanates and BaZrO₃ under 50 K, in r²SCAN+rVV10, PBEsol and the LDA: 6 values are off by a mean 32%, 49% and 31%, or with signs −27%, −49% and −2.7% (mark 20%). That misses.", "1/ε between undoped oxides or their axes, in r²SCAN+rVV10, PBEsol and the LDA: 20 changes are off by 23%, 24% and 26% of their mean size (mark 50%); the sign is right in 20, 20 and 20 of 20 (mark 80%). That passes. Scored again afterwards, with each polar cell's own permittivity: 20 changes are off by 24%, 26% and 26% of their mean size; the sign is right in 20, 19 and 20 of 20.", "1/ε with doping or alloying, in rutile, perovskites and MgO, where Al in rutile has only a sign, in r²SCAN+rVV10, PBEsol and the LDA: 7 changes are off by 132%, 122% and 136% of their mean size (mark 50%); the sign is right in 8, 5 and 7 of 10 (mark 80%). That misses. Scored again afterwards, with each polar cell's own permittivity: 7 changes are off by 62%, 72% and 63% of their mean size; the sign is right in 8, 6 and 7 of 10.", "SrTiO₃'s permittivity between ±1 MV/cm at room temperature, from a fit that is probably extrapolated, and which of two directions in rutile a field lowers more, in r²SCAN+rVV10, PBEsol and the LDA: 1 value is off by 39%, 54% and 17%, or with signs 39%, 54% and 17% (mark 30%); the sign is right in 1, 1 and 1 of 1 (mark 100%). That misses.", "Undoped oxides' soft modes at room temperature, in r²SCAN+rVV10, PBEsol and the LDA: 11 values are off by a mean 17%, 27% and 15%, or with signs −14%, −27% and −9% (mark 15%). That misses.", "Undoped oxides' lattice constants at room temperature, in r²SCAN+rVV10, PBEsol and the LDA: 12 values are off by a mean 0.2%, 0.3% and 1.2%, or with signs −0.2%, −0.3% and −1.2% (mark 0.5%). That passes.", "Undoped oxides' optical permittivity, which for the first method is PBEsol's on its structure, in r²SCAN+rVV10, PBEsol and the LDA: 7 values are off by a mean 15%, 16% and 15%, or with signs 15%, 16% and 15% (mark 10%). That misses.", "Undoped oxides' gaps, mostly optical ones, in HSE06, the dielectric-dependent hybrid, r²SCAN+rVV10, PBEsol and the LDA: 18 values are off by a mean 8%, 6%, 29%, 42% and 40%, or with signs −2.6%, 3.0%, −29%, −42% and −40% (mark 10%); 11 changes are off by 38%, 20%, 38%, 48% and 43% of their mean size (mark 50%); the sign is right in 10, 11, 10, 9 and 10 of 11 (mark 80%). That passes.", "Undoped rutile TiO₂ is much too soft here. Its permittivity in r²SCAN+rVV10 is about 270 along a and 440 along c, against a measured 90 and 167 at room temperature, and 115 and 251 at 4 K (Samara and Peercy). So it probably turns polar too readily with strain or dopants. In PBEsol even the stress-free crystal distorts, by its vibration at (½, ½, ¼), which the real one doesn't.", "A ferroelectric cell's permittivity is that of one frozen domain. So a dopant or strain that makes it more polar can lower it here, and yet raise it at room temperature, by bringing the Curie point nearer. No such permittivity has a check against measurements.", "A finer k-mesh moved a soft mode's force constant by up to 0.1 eV/Å² in rutile, anatase and SrTiO₃, which is about 3% of a permittivity of 100, and 30% of one of 1,000. Equivalent axes can differ by as much. Four cases were repeated whole on finer meshes, which moved their gaps by under 1%.", "In the first 63 repeats in Quantum ESPRESSO, with other potentials, PBEsol's 1/ε differed by a median 3%. Soft crystals differed more: KTaO₃'s permittivity was about 330 here and 2,500 there, and BaO's 109 and 75.", "A doped cell is one arrangement, and not an average over them. So the arrangement, and the cell's shape, can decide the sign of a change, and of a trend with the share.", "The learned potential slightly favours polar forms. Of the first 135 cells that were searched again from another seed, two ended lower, by 1 and 4 meV per formula unit. "], "doubts": ["Some of these results are doubtful; see the notes after them."], "static_permittivity_along_a_b_c": {"r²SCAN+rVV10": [120, 120, 31.8], "LDA": [102, 102, 31.6]}, "mean_static_permittivity": {"r²SCAN+rVV10": 90.8, "LDA": 78.8}, "principal_static_permittivities": {"r²SCAN+rVV10": [31.8, 62.9, 178], "LDA": [31.6, 60.4, 144]}, "optical_permittivity_along_a_b_c": {"LDA": [5.66, 5.66, 6.34]}, "its_share_of_the_ions'_permittivity": {"r²SCAN+rVV10": [0.63, 0.63, 0.14], "LDA": [0.58, 0.58, 0.13]}, "gap_eV": {"r²SCAN+rVV10": 2.41, "LDA": 1.95, "HSE06": 3.67, "dielectric-dependent hybrid": 3.63}, "dielectric-dependent_hybrid's_share_of_exact_exchange": 0.17, "space_group": {"r²SCAN+rVV10": "Imm2, whose arrangement is itself polar", "PBEsol": "Imm2, whose arrangement is itself polar", "LDA": "Imm2, whose arrangement is itself polar"}, "a_b_c_A": {"r²SCAN+rVV10": [4.614, 4.614, 3.019], "LDA": [4.587, 4.587, 2.996]}, "angles_deg": {"r²SCAN+rVV10": [90.0, 90.0, 89.6], "LDA": [90.0, 90.0, 89.6]}, "volume_per_formula_unit_A3": {"r²SCAN+rVV10": 32.14, "LDA": 31.52}, "mean_polar_shift_of_Ti_along_a_b_c_A": {"r²SCAN+rVV10": [0.0, 0.0, 0.036], "LDA": [0.0, 0.0, 0.035]}, "polarisation_of_the_ions'_shifts_by_formal_charges_uC_per_cm2": {"r²SCAN+rVV10": 4.9, "LDA": 5.0}, "what_explains_them_in_r²SCAN+rVV10": {"by_element": {"Ti": {"mean_bond_A": 1.948, "shortest_bond_A": 1.824, "coordination": 5.7, "largest_shift_A": 0.18}, "Sb": {"mean_bond_A": 1.98, "shortest_bond_A": 1.95, "coordination": 6.0, "largest_shift_A": 0.01}, "Mg": {"mean_bond_A": 2.049, "shortest_bond_A": 2.041, "coordination": 6.0, "largest_shift_A": 0.01}, "O": {"largest_shift_A": 0.09}}, "framework's_bonds": {"ideal": 48, "lost": 0, "new": 0}, "valence_edge": {"over_the_mean_potential_at_the_oxygen_cores_eV": 122.77, "elements'_shares": {"O": 0.99}}, "conduction_edge": {"over_the_mean_potential_at_the_oxygen_cores_eV": 125.17, "elements'_shares": {"Ti": 0.82, "O": 0.11, "Sb": 0.06}}}, "changes": {"from": "rutile TiO₂, stress-free", "1000 over the mean static permittivity": {"r²SCAN+rVV10": 7.9, "LDA": 8.6, "methods_agree_on_the_sign": "no", "note": "In PBEsol this change is only an estimate, since a direction in this cell is too flat to resolve. With a force constant of 0.02 eV/Å² there, 1000 over that cell's permittivity is 0.8, but it could be from 0 to 3.4."}, "the permittivity between fields of ±1 MV/cm along the most polarisable axis": {"r²SCAN+rVV10": -214.4, "LDA": -189.0, "methods_agree_on_the_sign": "yes"}, "the gap, in eV": {"r²SCAN+rVV10": 0.2, "LDA": 0.11, "HSE06": 0.27, "dielectric-dependent hybrid": 0.63, "methods_agree_on_the_sign": "yes"}}, "r²SCAN+rVV10_structure": {"cell_A": [[4.631, 4.631, 0.0], [4.598, -4.598, 0.0], [-4.614, -0.016, -6.038]], "fractional_positions": {"Ti": "0.3905 0.8905 0.7811; 0.8652 0.3652 0.7303; 0.2446 0.2446 0.4893; 0.6231 0.1231 0.2461; 0.4901 0.4901 0.9802", "Sb": "0.1245 0.6245 0.2489; 0.7511 0.7511 0.5022", "Mg": "0.9999 0.9999 0.9998", "O": "0.3762 0.1818 0.7524; 0.3762 0.5706 0.7524; 0.0579 0.7521 0.5041; 0.4462 0.7521 0.5041; 0.1323 0.3309 0.2646; 0.1323 0.9337 0.2646; 0.1961 0.4996 0.9993; 0.8700 0.0729 0.7400; 0.8700 0.6671 0.7400; 0.5536 0.2492 0.4983; 0.9447 0.2492 0.4983; 0.6243 0.4289 0.2486; 0.3135 0.0019 0.0038; 0.6902 0.0019 0.0038; 0.6243 0.8197 0.2486; 0.8032 0.4996 0.9993"}}, "notes_on_the_results": {"doubts": ["In PBEsol a vibration that carries a dipole is so soft that the static permittivity along b (the most polarisable axis in PBEsol) is uncertain by more than 20%.", "The functionals differ more than twofold on the static permittivity along b (the most polarisable axis in PBEsol).", "In r²SCAN+rVV10, PBEsol and the LDA the cell is polar, so its permittivity may be a frozen ferroelectric's, and far from that at room temperature.", "In PBEsol a vibration is so flat that the space group, and the directions of any tilts or polarisation, aren't settled."]}, "run_times": ["a search with the learned potential PET-MAD, 3 runs (24 atoms): 105 to 121 s each on 16 vCPUs (AMD EPYC).", "a search with the learned potential PET-MAD, 3 runs (24 atoms): 78 to 194 s each on 32 vCPUs (AMD EPYC, Intel Xeon).", "PBEsol relaxation in VASP, 16 runs (24 atoms): 69 to 363 s each on 16 vCPUs (AMD EPYC, Intel Xeon).", "PBEsol forces on displaced atoms in VASP, 8 runs (24 atoms): 803 to 1,521 s each on 16 vCPUs (AMD EPYC).", "r²SCAN+rVV10 relaxation in VASP, 3 runs (24 atoms): 399 to 884 s each on 16 vCPUs (AMD EPYC, Intel Xeon).", "PBEsol permittivity and Born charges by perturbation theory in VASP, 3 runs (24 atoms): 1,262 to 1,566 s each on 16 vCPUs (AMD EPYC, Intel Xeon).", "r²SCAN+rVV10 forces on displaced atoms in VASP, 6 runs (24 atoms): 701 to 1,444 s each on 16 vCPUs (AMD EPYC, Intel Xeon).", "r²SCAN+rVV10 relaxation under constant forces in VASP, 2 runs (24 atoms): 715 to 1,390 s each on 16 vCPUs (AMD EPYC).", "r²SCAN+rVV10 levels on a fine mesh in VASP (24 atoms): 431 s on 16 vCPUs (AMD EPYC).", "PBEsol relaxation under constant forces in VASP (24 atoms): 695 s on 16 vCPUs (AMD EPYC).", "PBEsol levels on a fine mesh in VASP, 4 runs (24 atoms): 208 to 441 s each on 16 vCPUs (AMD EPYC).", "LDA relaxation in VASP, 3 runs (24 atoms): 79 to 223 s each on 16 vCPUs (AMD EPYC).", "LDA forces on displaced atoms in VASP, 2 runs (24 atoms): 841 to 1,200 s each on 16 vCPUs (AMD EPYC, Intel Xeon).", "LDA permittivity and Born charges by perturbation theory in VASP (24 atoms): 1,264 s on 16 vCPUs (AMD EPYC).", "LDA relaxation under constant forces in VASP (24 atoms): 445 s on 16 vCPUs (AMD EPYC).", "LDA levels on a fine mesh in VASP (24 atoms): 293 s on 16 vCPUs (AMD EPYC).", "HSE06 single point in VASP, 3 runs (24 atoms): 525 to 1,149 s each on 32 vCPUs (AMD EPYC, Intel Xeon).", "dielectric-dependent hybrid single point in VASP (24 atoms): 697 s on 32 vCPUs (AMD EPYC)."]}